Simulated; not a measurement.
{"formula": "BiScO4", "space_group": "Cmmm", "property": "point defect", "of": {"defect": "interstitial H"}, "method": {"name": "DD-RSH-CAM supercell at one k-point, with the atoms held where r²SCAN left them after a search in PBEsol, and corrected for its size", "program": "VASP 6.6.1, with our DFT code for the band gap and the permittivities, and pydefect 0.10.1 for the correction", "known_error": "Hydrogen's levels were 0.13 eV from measured ones on average in eight semiconductors."}, "notes": ["Charges from +1 to −1 were calculated, in a supercell of 72 atoms whose images lie 9.7 Å apart. There, at one mean-value k-point, away from Γ, VASP relaxed eleven defect structures with PBEsol, and then, with r²SCAN, the best at each charge that the defect held. A relaxation stops, often at its first step in the second functional, once it is predicted to gain under 4 meV more in the first or 8 meV in the second, and that gain is counted. One that runs out of steps may have up to 50 meV left. The size correction (after Kumagai and Oba) uses a static permittivity of 16.5 to 17.6 by axis.", "VASP then ran DD-RSH-CAM on two of the defect's structures and on the perfect cell, with the atoms held. Those are the states that were stable in r²SCAN or might become so, and the hybrid hasn't tested any other charge. The valence-band top is the perfect cell's highest level, moved by r²SCAN's step from its k-point to the true top, and the gap of 2.7 eV is DD-RSH-CAM's by our DFT code. These values leave out spin–orbit coupling, which widens the ground state's gap by 0.04 eV. DD-RSH-CAM's share of exact exchange falls from 100% at short range to 18% at long range, which is the inverse of the crystal's electronic permittivity, and is half way between at 0.3 Å.", "Only its likeliest places were calculated, so a lower one may have been missed. Only the nearest neighbours are listed, so longer bonds may be left out."], "caution": "Some of these results are doubtful; see the notes after them.", "values": {"host_band_gap_eV": 2.66, "stable_charges": [1, 0], "transition_levels": [{"charges": "+1/0", "above_valence_band_eV": 2.65, "below_conduction_band_eV": 0.01, "kind": "shallow donor"}]}, "structure": {"cell": {"a": 6.735, "b": 6.992, "c": 3.282}, "sites": [["Bi", "2a", 0, 0, 0], ["Sc", "2c", 0.5, 0, 0.5], ["O", "4g", 0.3059, 0, 0], ["O", "4j", 0, 0.1952, 0.5]], "relaxed_in": "r²SCAN", "starting_structure": "a calculated one from the Alexandria database"}, "ground_state": {"method": "r²SCAN", "program": "our DFT code", "energy_above_hull_meV_per_atom": 22, "magnetic_order": "none"}, "notes_on_the_results": {"notes": ["As the Fermi level rises through the gap, the defect's charge goes from +1 to 0. (+1/0) is shallow: no deeper state of its electron was found, and a hydrogen-like model with a calculated band mass of 0.26 free-electron masses binds it by roughly 0.013 eV. No negative state was found to be stable in the gap.", "Counting from the valence-band top, the study from r²SCAN's energies, in HSE06's gap of 1.7 eV, has (+1/0) shallow, about 0.013 eV from the conduction-band bottom by a hydrogen-like model.", "At a charge of +1, it has 1 O at 0.99 Å.", "In DD-RSH-CAM some of the charge is in a band at a charge of 0, so that state is left out.", "These further numbers aren't settled. A state at a charge of 0 isn't counted, since some of the charge is in a band. If it is counted, then by DD-RSH-CAM's own states, at +1 and 0, (+1/0) lies 0.46 eV inside the conduction band. The energy of so spread an electron depends on the cell. At its one k-point, the perfect crystal's lowest empty level lies 0.82 eV above the conduction-band bottom, and the electron gains up to 0.34 eV by exchange with itself.", "A shallow level's depth isn't the hybrid's own, since the model takes its mass and permittivity from the study in r²SCAN. In our tests on nine oxides of Zn, Cd or main-group metals, DD-RSH-CAM's gap was always wider than the measured one, by 0.7 eV on average. So this gap may be too wide, and levels may lie nearer one edge or both than is given.", "The remaining notes are on the crystal's structure and ground state.", "At its size, the gap in r²SCAN is typically 20 to 40% too narrow, by our tests, and can be under half the real one."]}, "run_times": {"this_property": ["Our DFT code, r²SCAN DFPT permittivity and Born charges with their ground state (6 atoms, 512 k-points, further k-points of its own for the field's response): 32 s on 16 vCPUs (AMD EPYC).", "Our DFT code, RPA@r²SCAN dielectric matrix at one q-point with its ground state (6 atoms, 8 k-points, 694 empty bands, 150 eV screening cutoff): 9 s on 4 vCPUs (AMD EPYC).", "Our DFT code, DD-RSH-CAM single point (6 atoms, 216 k-points): 24 s on 16 vCPUs (AMD EPYC).", "Our DFT code, DD-RSH-CAM's screened stand-in single point with band energies (6 atoms, 216 k-points, bands at 1 k-point): 29 s on 16 vCPUs (AMD EPYC).", "Our DFT code, r²SCAN single point (6 atoms, 128 k-points): 5 s on 4 vCPUs (AMD EPYC).", "Our DFT code, HSE06 single point with band energies (6 atoms, 216 k-points, bands at 1 k-point): 31 s on 16 vCPUs (AMD EPYC).", "Our DFT code, r²SCAN single point with band energies (6 atoms, 216 k-points, bands at 4 k-points): 6 s on 4 vCPUs (AMD EPYC).", "Our DFT code, r²SCAN DFPT Γ-point phonons, permittivity and Born charges with their ground state (6 atoms, 512 k-points, further k-points of its own for the field's response): 42 s on 16 vCPUs (AMD EPYC).", "pydefect, finite-size charge corrections, 18 runs: 2 to 4 s each on 4 vCPUs (AMD EPYC), summing to 41 s.", "Its runs, timed or not, include those on the perfect crystal, and the semilocal search for the defect's structures."]}}